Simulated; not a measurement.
{"formula": "Ni5SiSb", "space_group": "P4/mmm", "property": "Bader charges", "method": {"name": "r²SCAN, with Bader's analysis of the density", "program": "our DFT code", "known_error": "In our tests on over 100 crystals, our DFT code's and VASP's mean charges of an element differed by 0.01 e in the median, and by about 0.3 e at most, in perchlorates, where our DFT code's match a calculation with all the electrons."}, "notes": ["Sites are numbered by element in the order of the structure's list, and are given only where an element's atoms differ by 0.05 e or more.", "A Bader charge is not an oxidation state: in a salt it's usually smaller, and in an alloy it also counts how the atoms share the space.", "Our own script averages the atoms' charges, and gives any maximum of the density on a bond between two like atoms of a non-metal or metalloid to those atoms.", "Electrons between the atoms, as in an electride, count as an atom's unless the density has a maximum there.", "The values leave out spin–orbit coupling."], "values": {"mean_charges_e": {"Ni": -0.17, "Si": 0.59, "Sb": 0.27}, "charges_of_unlike_sites_e": {"Ni1": -0.08, "Ni2": -0.2}, "mean_basin_volumes_Å3": {"Ni": 11.9, "Si": 10.7, "Sb": 16.5}}, "structure": {"cell": {"a": 3.714, "c": 6.265}, "sites": [["Ni", "1a", 0, 0, 0], ["Ni", "4i", 0, 0.5, 0.2908], ["Si", "1b", 0, 0, 0.5], ["Sb", "1c", 0.5, 0.5, 0]], "relaxed_in": "r²SCAN", "starting_structure": "a calculated one from the Alexandria database"}, "ground_state": {"method": "r²SCAN", "program": "our DFT code", "energy_above_hull_meV_per_atom": 60, "magnetic_order": "none"}, "run_times": {"this_property": ["Our DFT code, r²SCAN single point with Bader charges (7 atoms, 980 k-points): 32 s on 4 vCPUs (AMD EPYC)."]}}